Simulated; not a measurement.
{"formula": "Ba3LaAu2Ga6", "space_group": "P6/mmm", "property": "Bader charges", "method": {"name": "r²SCAN, with Bader's analysis of the density", "program": "our DFT code", "known_error": "In our tests on over 100 crystals, our DFT code's and VASP's mean charges of an element differed by 0.01 e in the median, and by about 0.3 e at most, in perchlorates, where our DFT code's match a calculation with all the electrons."}, "notes": ["A Bader charge is not an oxidation state: in a salt it's usually smaller, and in an alloy it also counts how the atoms share the space.", "Our own script averages the atoms' charges, and gives any maximum of the density on a bond between two like atoms of a non-metal or metalloid to those atoms.", "Electrons between the atoms, as in an electride, count as an atom's unless the density has a maximum there.", "The values leave out spin–orbit coupling."], "structure": {"cell": {"a": 8.954, "c": 4.747}, "sites": [["Ba", "3f", 0.5, 0, 0], ["La", "1a", 0, 0, 0], ["Au", "2d", "1/3", "2/3", 0.5], ["Ga", "6m", 0.1599, 0.3198, 0.5]], "relaxed_in": "r²SCAN", "starting_structure": "a calculated one, made by putting other elements into a structure from the Materials Project or the Crystallography Open Database and relaxing it with the learned potential PET-OMat"}, "values": {"mean_charges_e": {"Ba": 1.28, "La": 1.47, "Au": -1.07, "Ga": -0.53}, "mean_basin_volumes_Å3": {"Ba": 27.9, "La": 26.1, "Au": 32.4, "Ga": 25.8}}, "ground_state": {"method": "r²SCAN", "program": "our DFT code", "energy_above_hull_meV_per_atom": 60, "magnetic_order": "none"}, "run_times": {"this_property": ["Our DFT code, r²SCAN single point with Bader charges (12 atoms, 396 k-points): 39 s on 4 vCPUs (AMD EPYC)."]}}